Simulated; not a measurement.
{"formula": "TaNbInC", "space_group": "P-6m2", "property": "surface energy and work function", "of": {"face": "(1 0 -1 1)", "terminations": ["C, with In at 0.22 Å and Nb at 0.67 Å beneath it as cut", "In, with Ta at 0.45 Å beneath it as cut"]}, "method": {"name": "r²SCAN on a slab", "program": "dft", "known_error": "In our r²SCAN tests, work functions were 0.2 eV too low on average and up to 0.7 (37 faces of 16 crystals), and five elements' mean surface energies within 21% of measurement; compounds' are untested."}, "notes": ["The surface stress is rough: in our test on one face of a metal, it went from 0.8 to 1.9 N/m with the mesh and the thickness.", "The cut breaks 8.6 In–In (3.17 Å), 8.6 Nb–Nb (3.17 Å), 8.6 Ta–Ta (3.17 Å), 6.4 Nb–C (2.20 Å), 6.4 Ta–Nb (3.01 Å), 4.3 Nb–In (3.04 Å), 4.3 Ta–C (2.18 Å) and 4.3 Ta–In (3.02 Å) bonds per nm², for the two new faces together.", "The slab's two sides differ, so its energy and stress are their means, and any pair of numbers is in the order of the terminations.", "The slab is bare and stoichiometric. A learned potential (PET-OMat) chose its cut and starting positions, from which r²SCAN relaxed it, with its middle held. A reconstruction may have been missed, and no other thickness was tried.", "The values leave out spin–orbit coupling."], "values": {"mean_surface_energy_J_per_m2": 2.08, "work_function_eV": [4.38, 4.0], "mean_tensile_surface_stress_averaged_over_directions_N_per_m": 1.4, "outer_atoms_move_out_from_slab_middle_A": [{"C": -0.23}, {"In": 0.07}]}, "structure": {"cell": {"a": 3.165, "c": 14.447}, "sites": [["Ta", "2g", 0, 0, 0.3336], ["Nb", "2h", "1/3", "2/3", 0.1677], ["In", "1a", 0, 0, 0], ["In", "1d", "1/3", "2/3", 0.5], ["C", "2i", "2/3", "1/3", 0.2519]], "relaxed_in": "r²SCAN", "starting_structure": "a calculated one from the Open Quantum Materials Database", "slab": {"atoms": 32, "thickness_A": 10.8, "surface_cell": {"a": 3.17, "b": 14.79, "gamma": 83.9}}}, "ground_state": {"method": "r²SCAN", "program": "dft", "energy_above_hull_meV_per_atom": 27, "magnetic_order": "none"}, "notes_on_the_results": {"notes": ["Another cut of this face gives 1.99 J/m², as the mean of its two sides."]}, "run_times": {"this_property": ["The learned potential PET-OMat, first guess at the structure, which DFT may not use (8 atoms): 7 s on 4 vCPUs (AMD EPYC).", "The learned potential PET-OMat, screening and relaxations of candidate slabs, 3 runs (at most 112 atoms): from 53 s (1 face) to 2.8 min (13 faces) on 16 vCPUs, summing to 5.0 min.", "r²SCAN relaxation in a fixed cell (8 atoms, 144 k-points, cell with vacuum, 4 steps): 14 s on 4 vCPUs (Intel Xeon).", "r²SCAN relaxation in a fixed cell, 3 runs (32 atoms, 36 k-points, cell with vacuum): from 80 s (5 steps) to 3.1 min (7 steps) on 16 vCPUs (Intel Xeon), summing to 6.5 min.", "r²SCAN single point, 4 runs (8 atoms): from 33 s (324 k-points, cell with vacuum) to 4.8 min (1,800 k-points) on 4 vCPUs (Intel Xeon), summing to 9.1 min.", "r²SCAN single point, 3 runs (32 atoms, 72 k-points, cell with vacuum): 66 s to 3.7 min each on 16 vCPUs (Intel Xeon), summing to 7.7 min.", "Together these used 5.7 vCPU-hours.", "These runs were for 4 cuts of its faces together."]}}